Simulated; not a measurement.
{"formula": "BiSBr", "space_group": "Pnma", "property": "the gap and the moments in a hybrid functional", "method": {"name": "a hybrid functional, starting from the crystal as relaxed in r²SCAN+rVV10", "program": "dft", "settings": {"hybrid": "PBE0"}, "run_in": "PBE0", "as_run": ["The DFT code calculated the crystal as relaxed in r²SCAN+rVV10, with no atom moved, in PBE0, which has 25% exact exchange at every range, with the rest of exchange and correlation from PBE."], "in_general": "Bands and any moments are made self-consistent in the hybrid from the ground state's magnetic order, with atoms held and without spin–orbit coupling. The less a crystal screens, the more exact exchange it needs. In our tests against 125 nonmagnetic solids' measured gaps, HSE06 was mostly nearer where PBE0 gave under 5 eV, which averaged 0.5 too wide. PBE0 was nearer above. Beyond 6.5 eV both fell short. The DFT code gives the levels and the moments, and our own scripts find the band edges among them.", "caveats": ["Spin–orbit coupling, which is left out, may narrow this gap. In our tests on 266 insulators with bismuth, pooled over methods from PBE and r²SCAN to hybrids and G₀W₀, it took 0.45 eV off the gap in the median, and up to 1.7."]}, "notes": ["The DFT code calculated the crystal as relaxed in r²SCAN+rVV10, with no atom moved, in PBE0, which has 25% exact exchange at every range, with the rest of exchange and correlation from PBE."], "structure": {"cell": {"a": 8.23, "b": 4.06, "c": 9.821}, "sites": [["Bi", "4c", 0.1366, 0.25, 0.132], ["S", "4c", 0.3344, 0.25, 0.4483], ["Br", "4c", 0.0106, 0.25, 0.6742]], "relaxed_in": "r²SCAN+rVV10", "starting_structure": "a calculated one from the Materials Project"}, "values": {"band_gap_by_PBE0_in_eV": 3.33}, "notes_on_the_results": {"notes": ["Band gap (PBE0): 3.33 eV, indirect, from a point near k = (0, 0.19, 0) to a point near k = (0.25, 0, 0.33). The least direct gap is 3.48 eV, at a point near k = (0.25, 0, 0.33). Spin–orbit coupling, which is left out, may narrow this gap. In our tests on 266 insulators with bismuth, pooled over methods from PBE and r²SCAN to hybrids and G₀W₀, it took 0.45 eV off the gap in the median, and up to 1.7. r²SCAN+rVV10's own gap is 2.27 eV, and its least direct gap is 2.34 eV. Here k is in the reciprocal axes of the conventional cell."]}, "run_times": {"this_calculation": ["PBE0 single point with band energies (12 atoms, 32 k-points, bands at 5 k-points): 56 s on 16 vCPUs (AMD EPYC)."]}}